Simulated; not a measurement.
{"fragment": "Cl", "formula": "Cl", "covered_by": "O*, 18 in the cell, or 14.5 a nm²", "face": "tetragonal WSi₂(112)", "about": "Part of a network of reactions for the thermal atomic layer deposition of WSi2 on itself. The slab was cut from the crystal at rev-vdW-DF2's lattice (a = 3.226, c = 7.858 Å), and is 8.4 Å thick, with its lowest 57% of atoms held and Si outermost. In rev-vdW-DF2 it had the lowest surface energy of 19 endings of 9 low-index faces that aren't polar, each in its smallest cell, at chemical potentials midway between those of the film's equilibria with its two neighbouring solids. In rev-vdW-DF2's tests of this slab with Cl, CO and an adatom, a finer k-mesh than the energies' moved an energy of adsorption by up to 0.005 eV (0.3%), a wider cell (where the site was the same) by 0.04 eV (2.4%), and more held layers by 0.09 eV (5.5%), where the percentages are of those energies' mean size. Its outer atoms shift off their symmetric places, in patterns that lie within 0.02 eV a cell of one another. The film is taken to be this form of the crystal, though it may grow in another, or be amorphous.", "method": "Plane-wave PAW DFT in our DFT code. rev-vdW-DF2 made the structures and vibrations, from starts that learned potentials proposed, and r²SCAN+rVV10, optB88-vdW and RPBE are single points on those structures. optB88-vdW is close kin to rev-vdW-DF2, so their agreement shows little. RPBE has no dispersion, so it binds large fragments too weakly, to the slab and to each other. A star marks what is adsorbed. Energies are electronic, with no zero-point energy unless they say so. PET-MAD ran with D3 dispersion. The slab is W24Si60, with its lowest 48 atoms held, in a cell of 1.24 nm² by 25 Å, with a dipole correction. Its k-mesh is 2×2 shifted for structures and 3×3 for energies, which are extrapolated from a Gaussian smearing of 0.2 eV. Each energy had a search for lower electronic states. rev-vdW-DF2's also tested for a magnet, and the other methods have spin only where it found one. In a bond or a structure the slab's atoms are marked (s) and the layer's (l), and z is from the slab's highest atom under the layer alone. Atoms count as bonded within 1.22 times the sum of their covalent radii plus 0.1 Å, and hollows of different stacking aren't told apart. Wavenumbers are with the slab held still, so by the reduced mass the stretch of a bond to one of its atoms is too low, by up to about half where that atom is much the lighter. The layer is held still too, so the stretch of a heavy atom's bond to one of its light atoms can be several times too low. The layer's copies are spectators, and whatever the equation names is added to them. Every structure has that same count, which stay whole on the slab but are arranged anew, and its energy is taken against the layer alone, as its own search arranged it, which needn't be the lowest way. What is added can squeeze the spectators into the rest of a small cell, which can cost more than on a wide face at this coverage. Only a metal atom that is added, bare or in a complex, may bond to spectators, and not if one of its ligands is their like. Any other bond to one counts as another species, and so as another step. Whether such a layer would form, or last at a process's temperature, isn't tested here.", "the_layer_alone_in_rev-vdW-DF2": {"copies_by_their_bonds": {"O to 2 Si": 12, "O to 1 Si and 1 W": 3, "O to 2 Si and 1 W": 3}, "copies_under_a_slab_atom": 3, "it_rebuilds_the_face": "It moves atoms of the slab by up to about 1.5 Å."}, "known_errors": ["Against 9 binding energies of H, O and small molecules on Ru, Rh and Ir, derived from measurements, the mean absolute error was 0.33 eV (29% of the mean size) in rev-vdW-DF2, 0.49 (43%) in r²SCAN+rVV10, 0.33 (29%) in optB88-vdW and 0.29 (25%) in RPBE. In rev-vdW-DF2, all of them were too strong. RPBE's error is mostly that of NH₃ and two alkanes, which it binds too weakly or not at all. In rev-vdW-DF2, 7 differences between them of over 0.2 eV (0.61 on average) were 25% off, and 100% had the right sign. So rev-vdW-DF2 missed our pass mark (0.2 eV and 25%, with differences under 50% off and 85% right in sign). Trends between faces are barely tested. No measured case had a halogen, a precursor or a large ligand, or was on Mo or a compound.", "That check is of clean faces. Among spectators only two values were checked, water's binding among O on Ru and CO's barrier to burning among O on Rh (with 0.44 of a layer, against the measured 0.5), and the mean absolute error was 0.18 eV (20% of the mean size) in rev-vdW-DF2, 0.33 (37%) in r²SCAN+rVV10, 0.18 (21%) in optB88-vdW and 0.27 (30%) in RPBE. These are too few for a pass.", "A lower arrangement may exist. A fragment that is no step's reactant has seldom had such a start.", "Of 161 random states and tops on covered faces, a search twice as long from another seed found one lower by over 0.1 eV for 29 (18%), by 1.12 eV at most, and only a higher one for 25. It found one for 1 of the 2 that had none.", "In 14 random cases with no spin in the narrower cells, VASP's r²SCAN+rVV10 gave the saddles' heights over their two ends within 0.008 eV of this program's on average (1.0% of their mean size), and 0.04 eV at worst."], "search": "The learned potential PET-MAD relaxed 124 starts, and then 64 changes to the lowest. Some were set aside, as one of the slab's atoms left its site (20 starts). Another learned potential relaxed the lowest again. DFT relaxed 2 of the proposed structures.", "reaction": "Cl(g) → Cl*", "its_energy_eV": {"covered": {"rev-vdW-DF2": -3.92, "r²SCAN+rVV10": -4.0, "optB88-vdW": -4.01, "RPBE": -3.43, "range": "0.58 eV, 15% of their mean size (0.09 eV without RPBE)", "signs": "agree"}, "clean": {"rev-vdW-DF2": -3.82, "r²SCAN+rVV10": -3.93, "optB88-vdW": -3.8, "RPBE": -3.49}}, "rise_from_the_clean_face_eV": {"rev-vdW-DF2": -0.1, "r²SCAN+rVV10": -0.07, "optB88-vdW": -0.21, "RPBE": 0.06, "range": "0.27 eV, 245% of their mean size (0.14 eV without RPBE)", "signs": "differ, but only by RPBE's"}, "in_rev-vdW-DF2": {"bonded": "Cl to 1 Si", "bonded_on_the_clean_face": "Cl to 1 Si", "bonds_to_the_slab_Å": {"Cl1–Si(s)": [2.02]}, "bader_charge_e": -0.73, "work_function_eV": {"the_layer_alone": 6.02, "with_it": 5.91}, "to_the_nearest_spectators_Å": ["Cl1–O(l) 2.98", "Cl1–O(l) 3.00", "Cl1–O(l) 3.05"], "structure_Å": "Cl1 0.00 0.00 2.60; Si(s) -0.94 0.14 0.82; O(l) -2.51 0.49 1.06; O(l) -0.19 1.21 -0.14; O(l) -0.85 -1.32 -0.02"}, "notes_on_the_results": {"doubts": ["Cl*, with the layer, moves an atom of the slab by about 1.63 Å, so it doesn't simply lie on the face as that was cut."]}, "run_times": ["a search for a fragment's layers with the learned potential PET-MAD (113 atoms): 4,256 s on 16 vCPUs (AMD EPYC).", "anneals by molecular dynamics, and relaxations with a learned potential, and not DFT (102 atoms): 132 s on one shared H100.", "relaxations with a learned potential, and not DFT, 2 runs (102 to 103 atoms): 2 to 3 s each on one shared H100.", "rev-vdW-DF2 relaxation of a slab in our DFT code, 6 runs (102 to 103 atoms): 80 to 283 s each on 16 vCPUs (AMD EPYC, Intel Xeon).", "rev-vdW-DF2 single point on a slab in our DFT code, with a search for lower electronic states, 3 runs (102 to 103 atoms): 31 to 380 s each on 16 vCPUs (AMD EPYC).", "a search for a fragment's poses with the learned potential PET-MAD (85 atoms): 104 s on 16 vCPUs (AMD EPYC).", "a search for a fragment's poses among spectators with the learned potential PET-MAD (103 atoms): 1,363 s on 16 vCPUs (Intel Xeon).", "r²SCAN+rVV10 single point on a slab in our DFT code, with a search for lower electronic states, 2 runs (102 to 103 atoms): 127 to 143 s each on 16 vCPUs (AMD EPYC).", "optB88-vdW single point on a slab in our DFT code, with a search for lower electronic states, 2 runs (102 to 103 atoms): 57 to 130 s each on 16 vCPUs (AMD EPYC, Intel Xeon).", "RPBE single point on a slab in our DFT code, with a search for lower electronic states, 2 runs (102 to 103 atoms): 41 to 74 s each on 16 vCPUs (AMD EPYC, Intel Xeon).", "rev-vdW-DF2 force constants of an adsorbate by finite differences in our DFT code (103 atoms): 99 s on 16 vCPUs (AMD EPYC)."]}